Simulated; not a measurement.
{"title": "Co-reactant's ligand exchange, on α-cristobalite SiO₂(101) with 4.9 single silanols per nm²: first SiCl₄ binds at O–H and loses Cl as HCl; and in this step N₂H₄ replaces the grafted group's Cl with NHNH₂, releasing HCl", "sort": "co-reactant's ligand exchange", "process": "Steps of this sort occur in a co-reactant's half-cycle of atomic layer deposition. These molecules and this surface are one of many combinations that were calculated for comparison, and need not be a working process.", "equation": "O–SiCl₃* + N₂H₄ → O–SiCl₂(NHNH₂)* + HCl", "notation": "A star marks what is bound to the surface. The atoms before a grafted atom count the surface's hydrogens that its ligands have taken, and it may be bonded to more.", "surface": "α-cristobalite SiO₂(101) with 4.9 single silanols per nm², carrying the product of O–H* + SiCl₄ → O–SiCl₃* + HCl. Its Si atom is bonded to one O of the face's own", "molecules": ["SiCl₄, silicon tetrachloride", "N₂H₄, hydrazine", "HCl, hydrogen chloride"], "series": [{"series": "on several surfaces: first SiCl₄ binds at X–H and loses Cl as HCl; and in this step N₂H₄ replaces the grafted group's Cl with NHNH₂, releasing HCl", "what_changes": "the surface", "here": "α-cristobalite SiO₂(101) with 4.9 single silanols per nm²"}, {"series": "on α-cristobalite SiO₂(101) with 4.9 single silanols per nm²: first MCl₄ binds at O–H and loses Cl as HCl; and in this step N₂H₄ replaces the grafted group's Cl with NHNH₂, releasing HCl", "what_changes": "the central atom M", "here": "Si"}, {"series": "on α-cristobalite SiO₂(101) with 4.9 single silanols per nm²: first SiL₄ binds at O–H and loses L as HL; and in this step N₂H₄ replaces the grafted group's L with NHNH₂, releasing HL", "what_changes": "the ligand L", "here": "Cl"}, {"series": "on α-cristobalite SiO₂(101) with 4.9 single silanols per nm²: first a precursor of Si binds at O–H and loses Cl as HCl; and in this step N₂H₄ replaces the grafted group's Cl with NHNH₂, releasing HCl", "what_changes": "the rest of the precursor", "here": "SiCl₄"}, {"series": "on α-cristobalite SiO₂(101) with 4.9 single silanols per nm²: first SiCl₄ binds at O–H and loses Cl as HCl; and in this step HY replaces the grafted group's Cl with Y, releasing HCl", "what_changes": "the molecule HY", "here": "N₂H₄"}], "method": {"slab": "The slab was cut from the bulk crystal, with two sheets of tetrahedra. Its lowest layers are held at the bulk's places, and their cut bonds are capped with H. Its top was annealed with the learned potential PET-MAD-S 1.6, and r²SCAN+rVV10 then chose among several forms. The cell has r²SCAN+rVV10's own lattice constants. For this record DFT relaxed all but the 40 held atoms of the slab's 115 (Si₃₃H₁₅O₆₄Cl₃), in a periodic cell of 12.86 by 12.86 Å at 99° (1.63 nm²) that is 25 Å high. Any DFT that went into making the slab beforehand, as for its lattice constants, was done in our DFT code, another plane-wave PAW code.", "dft": "Plane-wave PAW DFT in VASP 6.6.1, with a cutoff of 500 eV, the Γ point alone, Gaussian smearing of 0.01 eV and a dipole correction. Each gas is one molecule in a box, at the same cutoff. The PAW datasets are VASP's Cl_h, H_GW, N_GW_new, O_GW_new and Si, whose projectors are applied in real space on slabs. Structures were converged on r²SCAN+rVV10's own forces, to 0.03 eV/Å unless a doubt says otherwise, by our optimiser, in which a learned potential only chooses the next point. Each energy is then a single point from a fresh start, with its total moment held at a whole number. Where a closed shell on a slab had orbitals that polarise easily, or a narrow gap, a start with opposed moments was tried too, and a triplet if that won, if the gap was narrow or, in r²SCAN+rVV10, if one atom had filled and empty levels close together. A molecule with a small gap was tried at other total moments. Other methods began from r²SCAN+rVV10's moments, and on a slab kept an open shell's total. The lowest state is given, and that search can miss a lower one. The values in HSE06-D3(BJ), rev-vdW-DF2 and RPBE are such single points on r²SCAN+rVV10's structures, and not those methods' own minima or saddles. RPBE has no dispersion term, so can put a state that dispersion binds, as it does a large adsorbed molecule, far too high. Short launches in RPBE start each run, seed its spins, and print the charges of r²SCAN+rVV10's orbitals, which they then hold still. Their energies and forces, of which VASP can warn, aren't used.", "search": "Paths were searched with the potential PET-MAD (PET-MAD-S 1.6, learned from r²SCAN without spin), with D3(BJ) added. From 7 choices of reacting atoms it relaxed 214 poses with the bonds half made, tried to climb from 32 of them to saddles, and drove the bonds from 20 other starts, and found 31 paths, repeats included. The choices were of these sorts: at the grafted Si, with the molecule's hydrogen going straight to the Cl; at the grafted Si, with the molecule's proton passed on by an OH bonded to one Si. A second learned potential made 180 further searches for saddles and relaxed 200 poses of the adsorbed gas. 10 of the lowest paths were then tried in DFT. The record gives one that runs downhill from the gas if there is one, and otherwise the lowest, preferring those without side reactions. Each saddle has a negative curvature in DFT, and was followed down on both sides. A lower path, or another reaction altogether, may exist. Any barrier between the gas and the path's start wasn't searched for in DFT.", "clusters": "A value “on a cluster” is the slab's in HSE06-D3(BJ), plus the named method's less HSE06-D3(BJ)'s on H9Cl3N2O2Si2, which is cut from each structure around the reacting atoms, with H on its 4 cut bonds. A gas is its own cluster. Those runs are PySCF's, all-electron and scalar-relativistic (X2C), with density fitting and no counterpoise correction. The functionals are in x2c-TZVPPall with added diffuse functions, and the VV10 and rVV10 terms are evaluated on densities that were converged without them. CCSD(T) is on restricted Hartree–Fock orbitals in x2c-TZVPPall, with a frozen core, and without the empty natural orbitals that MP2 and HSE06 hardly fill. MP2 adds those orbitals and the step to x2c-QZVPPall with diffuse functions, without extrapolating. Whatever the cluster leaves out, such as most of a molecule's binding by dispersion, stays the hybrid's. As a test of the cut, the change from r²SCAN+rVV10 to HSE06-D3(BJ) in the barrier differs by 0.05 eV between cluster and slab, or 7% of that value. In six other cases, ωB97M-V's values on a cluster lay a mean 0.07 eV (6%) from its values on the whole slab in our DFT code, mostly binding more, and 0.19 eV (25%) for one adsorption.", "zero_point_terms": "They are harmonic, from the vibrations of 14 atoms at and around the reacting bonds, with all the others held. Each is for r²SCAN+rVV10's own states, and needn't suit a method whose value is between others. DFT's are from central differences of 0.03 Å, which soften the turning of an X–H, so that a free H₂'s or HF's reads up to about 200i cm⁻¹. "}, "known_errors": ["This sort of step missed our check against measurements. Against 4 measured apparent activation energies, of silanes with silica's OH and of water with Al–CH₃, with zero-point terms added, r²SCAN+rVV10 was off by 0.27 eV on average (31% of their mean size), and too low in 2. On the same structures the error was 0.26 eV (30%) in HSE06-D3(BJ), 0.28 eV (33%) in rev-vdW-DF2, 0.48 eV (56%) in RPBE. Of 5 differences over 0.3 eV between those cases, r²SCAN+rVV10 had the right sign in 3, and was off by 0.45 eV (55%) on average. One reference was measured in supercritical CO₂, and one is our slope through two measured rates. No barrier of a metal precursor, or on a nitride, was checked. As a rough test of energies, one molecule's ligand exchanges in r²SCAN+rVV10 released this share of a whole cycle's measured heat, which includes the film's condensation: 72% for Al₂O₃. These checks, and any counts of repeated searches, are from calculations in our DFT code, another code. On our DFT code's structures for 81 cases, VASP's barriers and energies differed from that code's by a mean 0.016 eV in r²SCAN+rVV10 (1.4% of their mean size), by 0.009 eV or less in HSE06-D3(BJ) and RPBE (under 1%), and by 0.031 eV in rev-vdW-DF2 (3%). In the 38 quickest of 64 cases that were repeated whole, r²SCAN+rVV10's values differed by a median 0.013 eV (1%). But three of those searches ended with another path or site, and had values up to fourfold, or 1.5 eV, apart.", "In 97 random steps of this kind, searched with one potential, a second search with twice the tries found a path more than 0.1 eV lower, or one with no barrier, in 16, where barriers averaged 0.9 eV. Three slower ones hadn't ended, and neither search can find a mechanism that wasn't among its routes.", "In our DFT code, a finer k-mesh moved barriers and reaction energies by under 0.01 eV on average (under 1%), and by 0.17 eV at most.", "Energies are electronic ones, extrapolated to no smearing, with no zero-point, thermal or entropy terms and no spin–orbit coupling. They hold for this slab and coverage, and the slab's size wasn't varied for this case."], "doubts": ["Some of these results are doubtful; see the notes after them."], "reacting_bonds": {"site_and_mechanism": "at the grafted Si, with the molecule's proton passed on by an OH bonded to one Si", "bonds_to_form": ["Si112–N116", "H118–O104", "H108–Cl113"], "bonds_to_break": ["N116–H118", "O104–H108", "Si112–Cl113"]}, "outcome": "Two saddles were found on the path. The path's largest rise is from the adsorbed complex to the products apart.", "values": [{"quantity": "barrier", "definition": "The energy of saddle 2 less that of the adsorbed complex. It's the path's largest rise from a minimum to a later saddle. The path itself starts 0.21 eV above the latter, and no barrier between those two was calculated.", "eV": {"r²SCAN+rVV10": 0.7, "CCSD(T) on a cluster": 0.97, "HSE06-D3(BJ)": 0.78, "rev-vdW-DF2": 0.69, "RPBE": 0.86, "ωB97M-V on a cluster": 0.95}, "agreement": "The slab's 3 methods with dispersion span 0.09 eV, or 13% of r²SCAN+rVV10's value.", "zero_point_term_to_add_eV": {"r²SCAN+rVV10": -0.21}}, {"quantity": "saddle's energy from the gas", "definition": "The energy of saddle 2 less that of the reactants apart. It's negative where the saddle lies below the gas's level.", "eV": {"r²SCAN+rVV10": -0.32, "CCSD(T) on a cluster": -0.02, "HSE06-D3(BJ)": -0.21, "rev-vdW-DF2": -0.28, "RPBE": 0.38, "ωB97M-V on a cluster": -0.04}, "agreement": "The slab's 3 methods with dispersion agree on the sign, and span 0.11 eV, or 34% of r²SCAN+rVV10's value. RPBE, without dispersion, has the opposite sign to r²SCAN+rVV10.", "zero_point_term_to_add_eV": {"r²SCAN+rVV10": -0.12}}, {"quantity": "reverse barrier", "definition": "The energy of saddle 2 less that of the path's end. It's the largest such rise on the way back from the path's end.", "eV": {"r²SCAN+rVV10": 0.13, "CCSD(T) on a cluster": 0.33, "HSE06-D3(BJ)": 0.2, "rev-vdW-DF2": 0.14, "RPBE": 0.25, "ωB97M-V on a cluster": 0.3}, "agreement": "The slab's 3 methods with dispersion span 0.07 eV, or 54% of r²SCAN+rVV10's value.", "zero_point_term_to_add_eV": {"r²SCAN+rVV10": -0.09}}, {"quantity": "largest rise", "definition": "Each method's own largest rise from one state to a later one, between the reactants and the products, among the states that it calculated. In r²SCAN+rVV10 it's from the adsorbed complex to the products apart.", "eV": {"r²SCAN+rVV10": 1.03, "CCSD(T) on a cluster": 1.01, "HSE06-D3(BJ)": 1.04, "rev-vdW-DF2": 0.99, "RPBE": 0.86, "ωB97M-V on a cluster": 1.03}, "agreement": "The slab's 3 methods with dispersion span 0.05 eV, or 5% of r²SCAN+rVV10's value.", "zero_point_term_to_add_eV": {"r²SCAN+rVV10": -0.18}}, {"quantity": "adsorption energy", "definition": "The energy of the adsorbed complex less that of the reactants apart. It's negative where the gas binds, before it reacts. Only places near the reacting sites were searched.", "eV": {"r²SCAN+rVV10": -1.01, "CCSD(T) on a cluster": -0.99, "HSE06-D3(BJ)": -0.99, "rev-vdW-DF2": -0.97, "RPBE": -0.48, "ωB97M-V on a cluster": -0.99}, "agreement": "The slab's 3 methods with dispersion agree on the sign, and span 0.04 eV, or 4% of r²SCAN+rVV10's value. RPBE, without dispersion, has the same sign as r²SCAN+rVV10.", "zero_point_term_to_add_eV": {"r²SCAN+rVV10": 0.09}}, {"quantity": "reaction energy", "definition": "The energy of the products apart less that of the reactants apart. It's negative where the step releases energy. The surface after was relaxed from this path's end, and may not be in its lowest form.", "eV": {"r²SCAN+rVV10": 0.01, "CCSD(T) on a cluster": 0.02, "HSE06-D3(BJ)": 0.04, "rev-vdW-DF2": 0.02, "RPBE": 0.2, "ωB97M-V on a cluster": 0.04}, "agreement": "The slab's 3 methods with dispersion agree on the sign, and span 0.03 eV.", "zero_point_term_to_add_eV": {"r²SCAN+rVV10": -0.09}}, {"quantity": "reaction energy to the lowest product found", "definition": "The same equation's energy, to the lowest product of a separate search over sites and conformers, which a learned potential proposed and DFT relaxed. No path to that product was calculated. This case's series take this value. Its route or site, before it relaxed: at the grafted Si, with the molecule's proton passed on by an OH bonded to one Si. In it O105 is bonded to H118 and Si82; Si112 is bonded to O98, N116, Cl114 and Cl115; N116 is bonded to H119, N117 and Si112; H118 is bonded to O105.", "eV": {"r²SCAN+rVV10": -0.19, "HSE06-D3(BJ)": -0.15, "rev-vdW-DF2": -0.18, "RPBE": 0.09}, "agreement": "The slab's 3 methods with dispersion agree on the sign, and span 0.04 eV, or 21% of r²SCAN+rVV10's value. RPBE, without dispersion, has the opposite sign to r²SCAN+rVV10."}, {"quantity": "reaction energy before anything leaves", "definition": "The energy of the path's end less that of the reactants apart.", "eV": {"r²SCAN+rVV10": -0.45, "CCSD(T) on a cluster": -0.35, "HSE06-D3(BJ)": -0.41, "rev-vdW-DF2": -0.43, "RPBE": 0.13, "ωB97M-V on a cluster": -0.33}, "agreement": "The slab's 3 methods with dispersion agree on the sign, and span 0.04 eV, or 9% of r²SCAN+rVV10's value. RPBE, without dispersion, has the opposite sign to r²SCAN+rVV10.", "zero_point_term_to_add_eV": {"r²SCAN+rVV10": -0.03}}, {"quantity": "desorption energy of what leaves", "definition": "The energy of the products apart less that of the path's end. It includes the surface's relaxation afterwards, and no barrier to it was searched for.", "eV": {"r²SCAN+rVV10": 0.46, "CCSD(T) on a cluster": 0.37, "HSE06-D3(BJ)": 0.45, "rev-vdW-DF2": 0.44, "RPBE": 0.07, "ωB97M-V on a cluster": 0.37}, "agreement": "The slab's 3 methods with dispersion agree on the sign, and span 0.02 eV, or 4% of r²SCAN+rVV10's value. RPBE, without dispersion, has the same sign as r²SCAN+rVV10.", "zero_point_term_to_add_eV": {"r²SCAN+rVV10": -0.06}}], "rate_constants": {"about": "log₁₀ of rates in s⁻¹ over one saddle at one site, by harmonic transition-state theory. Each takes its method's energies, and r²SCAN+rVV10's quantum vibrations of the atoms that the zero-point terms cover, with those under 50 cm⁻¹ raised to that. The spread is that of the methods with dispersion. It isn't the whole error, since tunnelling, other paths, anharmonic motion and the other atoms' entropy are left out. None is given where a barrier is too low for the theory, or from a molecule that the method binds by under 3kT. They haven't been checked against measurements, and aren't rates of growth or etching.", "tables": [{"of": "From the gas over saddle 2. It's for a free site and an ideal gas at 1 Torr, and holds while adsorbed molecules mostly desorb again. None is given where they would mostly fill the site. The products lie above this saddle, so the whole step can be far slower.", "rates": [{"celsius": 200, "log10_per_second": {"r²SCAN+rVV10": null, "CCSD(T) on a cluster": 2.3, "HSE06-D3(BJ)": 4.4, "rev-vdW-DF2": null, "RPBE": -2.0, "ωB97M-V on a cluster": 2.5}}, {"celsius": 300, "log10_per_second": {"r²SCAN+rVV10": 4.7, "CCSD(T) on a cluster": 2.0, "HSE06-D3(BJ)": 3.7, "rev-vdW-DF2": 4.3, "RPBE": -1.5, "ωB97M-V on a cluster": 2.2}, "spread_in_decades": 2.7}, {"celsius": 400, "log10_per_second": {"r²SCAN+rVV10": 4.1, "CCSD(T) on a cluster": 1.9, "HSE06-D3(BJ)": 3.3, "rev-vdW-DF2": 3.8, "RPBE": -1.2, "ωB97M-V on a cluster": 2.0}, "spread_in_decades": 2.2}]}, {"of": "From the adsorbed complex over saddle 2. The molecule can desorb instead, so this doesn't rank gases by how readily they react. The products lie above this saddle, so the whole step can be far slower.", "rates": [{"celsius": 100, "log10_per_second": {"r²SCAN+rVV10": 5.8, "CCSD(T) on a cluster": 2.1, "HSE06-D3(BJ)": 4.7, "rev-vdW-DF2": 5.9, "RPBE": 3.6, "ωB97M-V on a cluster": 2.4}, "spread_in_decades": 3.8}, {"celsius": 200, "log10_per_second": {"r²SCAN+rVV10": 7.1, "CCSD(T) on a cluster": 4.2, "HSE06-D3(BJ)": 6.2, "rev-vdW-DF2": 7.2, "RPBE": 5.4, "ωB97M-V on a cluster": 4.4}, "spread_in_decades": 3.0}, {"celsius": 300, "log10_per_second": {"r²SCAN+rVV10": 8.0, "CCSD(T) on a cluster": 5.6, "HSE06-D3(BJ)": 7.2, "rev-vdW-DF2": 8.1, "RPBE": 6.5, "ωB97M-V on a cluster": 5.7}, "spread_in_decades": 2.5}, {"celsius": 400, "log10_per_second": {"r²SCAN+rVV10": 8.6, "CCSD(T) on a cluster": 6.5, "HSE06-D3(BJ)": 7.9, "rev-vdW-DF2": 8.7, "RPBE": 7.4, "ωB97M-V on a cluster": 6.7}, "spread_in_decades": 2.2}]}, {"of": "Backwards from the path's end over saddle 2. The molecule can desorb instead, so this doesn't rank gases by how readily they react.", "rates": [{"celsius": 100, "log10_per_second": {"r²SCAN+rVV10": 11.5, "CCSD(T) on a cluster": 8.8, "HSE06-D3(BJ)": 10.6, "rev-vdW-DF2": 11.3, "RPBE": null, "ωB97M-V on a cluster": 9.3}, "spread_in_decades": 2.7}, {"celsius": 200, "log10_per_second": {"r²SCAN+rVV10": 11.6, "CCSD(T) on a cluster": 9.5, "HSE06-D3(BJ)": 10.9, "rev-vdW-DF2": 11.5, "RPBE": null, "ωB97M-V on a cluster": 9.9}, "spread_in_decades": 2.1}, {"celsius": 300, "log10_per_second": {"r²SCAN+rVV10": 11.7, "CCSD(T) on a cluster": 9.9, "HSE06-D3(BJ)": 11.1, "rev-vdW-DF2": 11.6, "RPBE": null, "ωB97M-V on a cluster": 10.2}, "spread_in_decades": 1.8}, {"celsius": 400, "log10_per_second": {"r²SCAN+rVV10": 11.7, "CCSD(T) on a cluster": 10.2, "HSE06-D3(BJ)": 11.3, "rev-vdW-DF2": 11.7, "RPBE": null, "ωB97M-V on a cluster": 10.5}, "spread_in_decades": 1.5}]}]}, "notes": ["HSE06-D3(BJ)'s exact exchange is on VASP's coarser grid (PRECFOCK = Fast). "], "states": {"about": "All of these are r²SCAN+rVV10's, unless a key names another method. An atom's number is its place in the cell, and a bonded neighbour is any atom within about 1.3 times the sum of the covalent radii, which at a saddle can be a mere contact. Energies count from the surface before the step, with any arriving gas far away. An imaginary wavenumber is from DFT's curvature along a direction that the optimiser's model gave, so its size is roughly a lower limit. Stiff vibrations are the harmonic ones above 1300 cm⁻¹, of the atoms around the reacting bonds alone. A slab's gap and edges are those of the whole thin slab at its k-points, surface states and underside included, so they aren't the material's own. Where a molecule has no bound empty level, its LUMO is a state of its box. The dipole is the whole cell's, and is positive where its positive end is on top. Bader's charges are from VASP's smooth valence density, in basins that critic2 found, and in tests lay up to 0.23 e from those of our DFT code (about 6% of Si's, and 10% of H's). ", "in_order": [{"state": "the surface before the step", "is": "a minimum", "lengths_Å": {"H108–Cl113": 4.01, "O104–H108": 0.96, "Si112–Cl113": 2.03}, "stiff_vibrations_per_cm": [3765], "bonded_neighbours_Å": {"O104": "H108 0.96, Si81 1.62", "H108": "O104 0.96", "Si112": "O98 1.60, Cl114 2.02, Cl115 2.02, Cl113 2.03", "Cl113": "Si112 2.03"}, "bader_charges_e": {"O104": -1.49, "H108": 0.69, "Si112": 3.01, "Cl113": -0.73}, "gap_eV": {"r²SCAN+rVV10": 6.62, "HSE06-D3(BJ)": 7.69}, "band_edges_from_the_vacuum_eV": {"r²SCAN+rVV10": {"highest_filled": -8.24, "lowest_empty": -1.61}, "HSE06-D3(BJ)": {"highest_filled": -9.15, "lowest_empty": -1.46}}, "dipole_e_Å": -0.12}, {"state": "the arriving gas", "is": "a molecule of N₂H₄", "lengths_Å": {"N116–H118": 1.02}, "stiff_vibrations_per_cm": [1328, 1666, 1680, 3418, 3430, 3524, 3530], "bonded_neighbours_Å": {"N116": "H119 1.01, H118 1.02, N117 1.43", "H118": "N116 1.02"}, "bader_charges_e": {"N116": -0.81, "H118": 0.4}, "homo_lumo_gap_eV": {"r²SCAN+rVV10": 5.76, "HSE06-D3(BJ)": 6.31}}, {"state": "the adsorbed complex", "is": "a minimum off the path, the lowest that was found with the gas whole, which may lie at another site", "energy_eV": -1.01, "lengths_Å": {"N116–H118": 1.02, "N117–H102": 1.69, "N116–H111": 1.77}, "stiff_vibrations_per_cm": [1359, 1648, 1663, 3416, 3435, 3513, 3525, 3779], "bonded_neighbours_Å": {"H102": "O99 1.01", "H111": "O107 0.99", "N116": "H118 1.02, H119 1.02, N117 1.44", "N117": "H120 1.01, H121 1.02, N116 1.44", "H118": "N116 1.02"}, "bader_charges_e": {"H102": 0.67, "H111": 0.69, "N116": -0.82, "N117": -0.84, "H118": 0.41, "sum over the atoms from the gas": 0.12}, "gap_eV": {"r²SCAN+rVV10": 6.04, "HSE06-D3(BJ)": 6.88}, "dipole_e_Å": 0.42}, {"state": "the path's start", "is": "a minimum", "energy_eV": -0.8, "lengths_Å": {"Si112–N116": 1.98, "H118–O104": 1.82, "H108–Cl113": 4.36, "N116–H118": 1.03, "O104–H108": 0.96, "Si112–Cl113": 2.1}}, {"state": "saddle 1", "is": "a saddle", "energy_eV": -0.47, "lengths_Å": {"Si112–N116": 1.86, "H118–O104": 1.73, "H108–Cl113": 1.99, "N116–H118": 1.05, "O104–H108": 1.0, "Si112–Cl113": 2.79}, "angles_deg": {"H118–N116–Si112": 111, "Cl113–Si112–N116": 76, "N116–H118–O104": 170, "H108–O104–H118": 81, "O104–H108–Cl113": 154, "Si112–Cl113–H108": 93}, "bonded_neighbours_Å": {"O104": "H108 1.00, Si81 1.63", "H108": "O104 1.00", "Si112": "O98 1.60, N116 1.86, Cl115 2.02, Cl114 2.08", "Cl113": "none", "N116": "H119 1.03, H118 1.05, N117 1.46, Si112 1.86", "H118": "N116 1.05"}, "bader_charges_e": {"O104": -1.47, "H108": 0.64, "Si112": 3.0, "Cl113": -0.72, "N116": -1.17, "H118": 0.57}, "gap_eV": {"r²SCAN+rVV10": 5.58, "HSE06-D3(BJ)": 6.36}, "dipole_e_Å": 0.06}, {"state": "intermediate 1", "is": "a minimum", "energy_eV": -0.53, "lengths_Å": {"Si112–N116": 1.84, "H118–O104": 1.64, "H108–Cl113": 1.89, "N116–H118": 1.06, "O104–H108": 1.02, "Si112–Cl113": 3.54}}, {"state": "saddle 2", "is": "a saddle", "energy_eV": -0.32, "lengths_Å": {"Si112–N116": 1.77, "H118–O104": 1.15, "H108–Cl113": 1.56, "N116–H118": 1.36, "O104–H108": 1.21, "Si112–Cl113": 4.06}, "angles_deg": {"H118–N116–Si112": 115, "Cl113–Si112–N116": 69, "N116–H118–O104": 170, "H108–O104–H118": 98, "O104–H108–Cl113": 174, "Si112–Cl113–H108": 64}, "imaginary_wavenumber_per_cm": 686, "stiff_vibrations_per_cm": [1374, 1429, 1458, 1639, 1691, 3303, 3410, 3500], "bonded_neighbours_Å": {"O104": "H118 1.15, H108 1.21, Si81 1.64", "H108": "O104 1.21, Cl113 1.56", "Si112": "O98 1.61, N116 1.77, Cl115 2.01, Cl114 2.03", "Cl113": "H108 1.56", "N116": "H119 1.03, N117 1.45, Si112 1.77", "H118": "O104 1.15"}, "bader_charges_e": {"O104": -1.44, "H108": 0.54, "Si112": 3.03, "Cl113": -0.65, "N116": -1.21, "H118": 0.62}, "gap_eV": {"r²SCAN+rVV10": 5.4, "HSE06-D3(BJ)": 6.24}, "dipole_e_Å": -0.14}, {"state": "the path's end", "is": "a minimum", "energy_eV": -0.45, "lengths_Å": {"Si112–N116": 1.73, "H118–O104": 1.01, "H108–Cl113": 1.33, "N116–H118": 1.71, "O104–H108": 1.68, "Si112–Cl113": 4.52}, "stiff_vibrations_per_cm": [1434, 1665, 2234, 2936, 3371, 3409, 3516], "bonded_neighbours_Å": {"O104": "H118 1.01, Si81 1.62", "H108": "Cl113 1.33", "Si112": "O98 1.61, N116 1.73, Cl115 2.02, Cl114 2.04", "Cl113": "H108 1.33", "N116": "H119 1.02, N117 1.44, Si112 1.73", "H118": "O104 1.01"}, "bader_charges_e": {"O104": -1.49, "H108": 0.41, "Si112": 3.04, "Cl113": -0.45, "N116": -1.25, "H118": 0.69}, "gap_eV": {"r²SCAN+rVV10": 5.36, "HSE06-D3(BJ)": 6.34}, "dipole_e_Å": -0.03}, {"state": "the surface after the step", "is": "a minimum", "lengths_Å": {"Si112–N116": 1.71, "H118–O104": 0.98, "N116–H118": 1.81}, "stiff_vibrations_per_cm": [1308, 1414, 1668, 3295, 3412, 3428, 3514], "bonded_neighbours_Å": {"O104": "H118 0.98, Si81 1.60", "Si112": "O98 1.61, N116 1.71, Cl114 2.03, Cl115 2.04", "N116": "H119 1.02, N117 1.44, Si112 1.71", "H118": "O104 0.98"}, "bader_charges_e": {"O104": -1.51, "Si112": 3.04, "N116": -1.28, "H118": 0.68}, "gap_eV": {"r²SCAN+rVV10": 5.41, "HSE06-D3(BJ)": 6.38}, "band_edges_from_the_vacuum_eV": {"r²SCAN+rVV10": {"highest_filled": -6.78, "lowest_empty": -1.37}, "HSE06-D3(BJ)": {"highest_filled": -7.59, "lowest_empty": -1.21}}, "dipole_e_Å": 0.09}, {"state": "the leaving gas", "is": "a molecule of HCl", "lengths_Å": {"H108–Cl113": 1.28}, "stiff_vibrations_per_cm": [2971], "bonded_neighbours_Å": {"H108": "Cl113 1.28", "Cl113": "H108 1.28"}, "bader_charges_e": {"H108": 0.29, "Cl113": -0.29}, "homo_lumo_gap_eV": {"r²SCAN+rVV10": 7.8, "HSE06-D3(BJ)": 8.31}}]}, "structures": {"about": "Positions in Å of the reacting groups and the atoms that hold them, with the vacuum along +z. The slab is periodic in its plane, so two bonded atoms may be printed a cell apart. The minima and saddles are r²SCAN+rVV10's.", "the path's start": "Si81 5.13 12.30 12.77; O98 1.34 11.19 13.81; O104 4.97 11.68 14.28; H108 5.79 11.49 14.74; Si112 1.12 10.92 15.41; Cl113 1.98 12.38 16.66; Cl114 0.40 9.10 16.12; Cl115 -0.83 11.84 15.48; N116 2.91 10.07 15.38; N117 3.54 9.59 16.60; H118 3.59 10.73 14.96; H119 2.92 9.27 14.74; H120 2.90 8.90 16.98; H121 3.49 10.38 17.24", "saddle 1": "Si81 5.14 12.32 12.79; O98 1.23 11.08 13.92; O104 4.91 11.69 14.27; H108 4.40 12.32 14.85; Si112 1.44 10.49 15.40; Cl113 2.79 12.90 15.85; Cl114 0.70 8.55 15.36; Cl115 0.41 11.21 16.97; N116 3.21 9.98 15.61; N117 3.77 10.03 16.96; H118 3.85 10.55 15.01; H119 3.35 9.01 15.28; H120 3.11 9.53 17.56; H121 3.70 11.02 17.21", "saddle 2": "Si81 5.12 12.33 12.80; O98 1.29 11.06 13.88; O104 4.85 11.84 14.34; H108 4.41 12.76 14.99; Si112 1.64 10.39 15.30; Cl113 3.68 13.85 15.82; Cl114 0.68 8.61 15.54; Cl115 1.13 11.60 16.81; N116 3.38 10.09 15.34; N117 4.04 9.99 16.63; H118 4.14 11.02 14.70; H119 3.66 9.25 14.81; H120 3.46 9.45 17.26; H121 4.09 10.94 16.99", "the path's end": "Si81 5.13 12.30 12.83; O98 1.28 11.07 13.86; O104 4.97 11.83 14.38; H108 4.42 13.17 15.22; Si112 1.61 10.41 15.29; Cl113 3.92 14.26 15.80; Cl114 0.36 8.83 15.64; Cl115 1.35 11.77 16.76; N116 3.27 9.92 15.30; N117 3.90 9.54 16.54; H118 4.31 11.12 14.65; H119 3.55 9.24 14.60; H120 3.28 8.94 17.08; H121 4.05 10.39 17.08"}, "notes_on_the_results": {"doubts": ["Another proposed path, which might be lower, came to nothing in DFT. The path has a hump, at which no saddle was found."]}, "run_times": ["search for the lowest product with the learned potential PET-MAD and D3(BJ), 2 runs (117 to 121 atoms): 450 to 543 s each on 16 vCPUs (AMD EPYC, Intel Xeon).", "first guesses at the step's saddles with the learned potential PET-MAD and D3(BJ), 2 runs (117 to 121 atoms): 328 to 446 s each on 16 vCPUs (Intel Xeon).", "relaxations with a learned potential, and not DFT, 3 runs (115 to 121 atoms): 27 to 50 s each on one shared H100.", "checks of the proposed structures with the learned potential PET-MAD and D3(BJ), 3 runs (117 to 121 atoms): 29 to 310 s each on 8 vCPUs (AMD EPYC, Intel Xeon).", "search for the step's paths with the learned potential PET-MAD and D3(BJ) (121 atoms): 6,021 s on 16 vCPUs (Intel Xeon).", "searches for saddles and their ends with a learned potential, and not DFT, 3 runs (121 atoms): 37 to 315 s each on one shared H100.", "single points of a molecule or a capped cluster in HSE06-D3(BJ), ωB97M-V, r²SCAN+rVV10, in a triple-zeta basis, in PySCF, 8 runs (2 to 18 atoms): 8 to 130 s each on 8 vCPUs (AMD EPYC).", "CCSD(T) of a molecule or a capped cluster in a triple-zeta basis, with MP2 in a quadruple-zeta one, in PySCF, 6 runs (12 to 18 atoms): 188 to 764 s each on 16 vCPUs (AMD EPYC).", "CCSD(T) of a molecule or a capped cluster in a triple-zeta basis, with MP2 in a quadruple-zeta one, in PySCF, 2 runs (2 to 6 atoms): 6 to 12 s each on 8 vCPUs (AMD EPYC, Intel Xeon)."]}